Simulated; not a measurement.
{"formula": "Ca3Ce2ThN6", "space_group": "C2/m", "property": "effective masses", "method": {"name": "r²SCAN without spin–orbit coupling or phonons, as the bare bands' conductivity masses, averaged over each edge's carriers at 300 K", "program": "The DFT code and BoltzTraP2 26.3.1"}, "notes": ["A carrier's mass is the harmonic mean over directions.", "The distance to the next band is the least at one k-point, among the states within 0.1 eV of the edge.", "A density-of-states mass gives the effective density of states at 300 K, and can lie under the conductivity mass where a band isn't parabolic.", "In reality an actinide's 5f bands are much changed by spin–orbit coupling and by correlation, which are left out, so the figures for any edge that is made of them are only a rough guide.", "Coordinates of k are in the reciprocal axes of the conventional cell.", "The remaining notes are on the crystal's structure and ground state.", "The gap in r²SCAN is typically 20 to 30% too narrow, by our tests.", "With spin–orbit coupling a gap in r²SCAN is usually too narrow, so it needn't be nearer the real one than the gap without."], "caution": "Some of these results are doubtful; see the notes after them.", "values": {"electron_mass_mₑ": 17, "electron_masses_by_direction_mₑ": {"along b": 10, "at 4° from the normal to the ab plane": 22, "at 4° from a": 34}, "electron_density_of_states_mass_mₑ": 15, "effective_density_of_conduction_states_at_300_K_per_cm3": 1.4e+21, "conduction_bottom_at": "near k = (0.47, 0, 0.31)", "distance_to_the_next_conduction_band_eV": 0.01, "hole_mass_mₑ": 3.4, "hole_masses_by_direction_mₑ": {"along b": 2.1, "at 11° from the normal to the ab plane": 3.4, "at 11° from a": 8.6}, "hole_density_of_states_mass_mₑ": 5.2, "effective_density_of_valence_states_at_300_K_per_cm3": 3e+20, "valence_top_at": "zone-boundary point k = (0.5, 0.5, 0)", "distance_to_the_next_valence_band_eV": 0.0}, "structure": {"cell": {"a": 15.471, "b": 3.6, "c": 7.082, "beta": 101.87}, "sites": [["Ca", "2a", 0, 0, 0], ["Ca", "4i", 0.3307, 0, 0.667], ["Ce", "4i", 0.3326, 0, 0.1636], ["Th", "2c", 0, 0, 0.5], ["N", "4i", 0.1627, 0, 0.6023], ["N", "4i", 0.1742, 0, 0.068], ["N", "4i", 0.4929, 0, 0.2598]], "relaxed_in": "r²SCAN", "starting_structure": "a calculated one from the Alexandria database"}, "ground_state": {"method": "r²SCAN", "program": "dft", "energy_above_hull_meV_per_atom": 8, "magnetic_order": "none"}, "notes_on_the_results": {"notes": ["HSE06 puts the conduction bottom at zone-boundary point k = (0.5, 0.5, 0), so the electrons' masses may differ from these.", "The conduction band may be cerium's 4f, which r²SCAN misplaces."], "on_the_method": {"known_error": "We have no test on bands as narrow as its electrons' and holes', whose masses depend strongly on the functional, and whose real carriers often hop as small polarons."}}, "run_times": {"this_property": ["r²SCAN single point with band energies, 5 runs (12 atoms, 60 k-points): from 6 s (bands at 82 k-points) to 19 s (bands at 320 k-points) on 16 vCPUs, summing to 51 s.", "BoltzTraP2, band interpolation and Boltzmann transport (12 atoms, 16 bands, 600 irreducible k-points): 18 s on 4 vCPUs (Intel Xeon).", "Together these used 15 vCPU-minutes."]}}